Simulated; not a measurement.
{"formula": "Zn3TeS2", "space_group": "Cc", "property": "point defect", "of": {"defect": "interstitial H"}, "method": {"name": "HSE06 supercell at one k-point, with the atoms held where r²SCAN left them after a search in PBEsol, and corrected for its size", "program": "VASP 6.6.1, with our DFT code for the band gap and the permittivities, and pydefect 0.10.1 for the correction", "known_error": "Hydrogen's levels were 0.09 eV from measured ones on average in eight semiconductors."}, "notes": ["Charges from +1 to −1 were calculated, in a supercell of 48 atoms whose images lie 10.5 Å apart. There, at one mean-value k-point, away from Γ, VASP relaxed 13 defect structures with PBEsol, and then, with r²SCAN, the best at each charge that the defect held. A relaxation stops, often at its first step in the second functional, once it is predicted to gain under 4 meV more in the first or 8 meV in the second, and that gain is counted. One that runs out of steps may have up to 50 meV left. The size correction (after Kumagai and Oba) uses a static permittivity of 9.6 to 9.7 by axis.", "Only its likeliest places were calculated, so a lower one may have been missed. Only the nearest neighbours are listed, so longer bonds may be left out.", "The remaining notes are on the crystal's structure and ground state.", "The gap in r²SCAN is typically 20 to 30% too narrow, by our tests."], "caution": "Some of these results are doubtful; see the notes after them.", "structure": {"cell": {"a": 6.892, "b": 11.947, "c": 6.883, "beta": 109.35}, "sites": [["Zn", "4a", 0, 0.0813, 0], ["Zn", "4a", 0.0364, 0.2355, 0.5024], ["Zn", "4a", 0.0448, 0.3992, 0.0326], ["Te", "4a", 0.4021, 0.0859, 0.1348], ["S", "4a", 0.4005, 0.2568, 0.6369], ["S", "4a", 0.4021, 0.4171, 0.1359]], "relaxed_in": "r²SCAN", "starting_structure": "a calculated one from the Alexandria database"}, "values": {"host_band_gap_eV": 2.58, "stable_charges": [1, -1], "transition_levels": [{"charges": "+1/-1", "above_valence_band_eV": 1.57, "below_conduction_band_eV": 1.01}]}, "ground_state": {"method": "r²SCAN", "program": "our DFT code", "energy_above_hull_meV_per_atom": 42, "magnetic_order": "none"}, "notes_on_the_results": {"notes": ["VASP then ran HSE06 on four of the defect's structures and on the perfect cell, with the atoms held. Those are the states that were stable in r²SCAN or might become so, and the hybrid hasn't tested any other charge. The valence-band top is the perfect cell's highest level, moved by r²SCAN's step from its k-point to the true top, and the gap of 2.6 eV is HSE06's by our DFT code. These values leave out spin–orbit coupling, which narrows the ground state's gap by 0.10 eV.", "As the Fermi level rises through the gap, the defect's charge goes from +1 to −1. (+1/−1) lies 1.57 eV above the valence-band top and 1.01 eV below the conduction-band bottom. It takes more than one electron at once (negative U), and there the charge 0 lies 0.69 eV higher.", "Counting from the valence-band top, the study from r²SCAN's energies, in the same gap, has (+1/−1) at 1.48 eV.", "At a charge of +1, it has 1 S at 1.36 Å, and one Zn atom has moved 0.8 Å away from it. At a charge of −1, it has 2 Zn at 1.67 to 1.72 Å.", "HSE06 often makes so wide a gap too narrow, by a few tenths of an eV or, in the widest, by over 2 eV, so levels may lie further from one edge or both than is given, and one just inside the true gap may be missed."]}, "run_times": {"this_property": ["Our DFT code, r²SCAN single point (12 atoms, 36 k-points): 11 s on 4 vCPUs (Intel Xeon 6975P-C).", "Our DFT code, HSE06 single point (12 atoms, 36 k-points): 83 s on 16 vCPUs (Intel Xeon).", "Our DFT code, r²SCAN single point with band energies (12 atoms, 80 k-points, bands at 4 k-points): 13 s on 4 vCPUs (Intel Xeon 6975P-C).", "Our DFT code, r²SCAN DFPT Γ-point phonons, permittivity and Born charges with their ground state (12 atoms, 4×4×4 k-mesh, further k-points of its own for the field's response): 1.8 min on 16 vCPUs (AMD EPYC).", "pydefect, finite-size charge corrections, 19 runs: 1 to 3 s each on 4 vCPUs, summing to 39 s.", "Its runs, timed or not, include those on the perfect crystal, and the semilocal search for the defect's structures."]}}